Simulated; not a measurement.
{"formula": "Hf4PdAl", "space_group": "I422", "property": "electric field gradients and quadrupole couplings", "method": {"name": "r²SCAN", "program": "our DFT code", "known_error": "In our tests on 74 crystals, 83 quadrupole couplings of various elements lay typically 10% from the measured ones, and within 25% four times in five, though small ones can be far off."}, "notes": ["The gradients are for atoms at rest. Vzz is the tensor's principal value of largest size. A coupling is the size of eQVzz/h, for the isotope's tabulated quadrupole moment Q (Stone, IAEA, INDC(NDS)-0833, 2021).", "Spin–orbit coupling is left out, which can move the gradients at and beside Hf. In our tests it moved some heavy elements' by next to nothing, and Bi's in Bi₂Se₃ by over half.", "The gradient at Pd is what is left of large parts that cancel. In our repeats of gradients over 0.3 × 10²¹ V/m² that passed our other checks, our DFT code's and VASP's sizes differed by over a quarter at 3 of 36 sites of Pd and 12 of 55 of Pt."], "caution": "Some of these results are doubtful; see the notes after them.", "values": {"sites": {"Hf": {"Vzz_1e21_V_per_m2": -12.3, "asymmetry": 0.63, "isotope": "177Hf", "quadrupole_coupling_size_MHz": 1004, "highest_NQR_line_MHz": 206}, "Pd": {"Vzz_1e21_V_per_m2": -0.51, "asymmetry": 0.0, "isotope": "105Pd", "quadrupole_coupling_size_MHz": 8.2, "highest_NQR_line_MHz": 2.46}, "Al": {"Vzz_1e21_V_per_m2": 2.03, "asymmetry": 0.0, "Vzz_axis": "along c (towards a neighbouring Pd)", "isotope": "27Al", "quadrupole_coupling_size_MHz": 7.19, "highest_NQR_line_MHz": 2.16}}}, "structure": {"cell": {"a": 6.773, "c": 5.176}, "sites": [["Hf", "8j", 0.3462, 0.8462, 0.25], ["Pd", "2a", 0, 0, 0], ["Al", "2b", 0, 0, 0.5]], "relaxed_in": "r²SCAN", "starting_structure": "a calculated one from the Alexandria database"}, "ground_state": {"method": "r²SCAN", "program": "our DFT code", "energy_above_hull_meV_per_atom": 67, "magnetic_order": "none"}, "notes_on_the_results": {"notes": ["By Löwdin's projections, Al's p orbital along the axis of Vzz holds 0.81 electrons, and the two across it 0.94 each on average. These counts move charge from anions to cations, so they compare only between sites with like neighbours, and to about 0.03 electron. In our tests an imbalance of under 0.2 electron followed the gradient poorly.", "At Hf and Pd, a coarser mesh of k-points may change the gradient by up to a quarter, or by 0.04 × 10²¹ V/m² where it is small."]}, "run_times": {"this_property": ["Our DFT code, r²SCAN single point with electric field gradients (6 atoms, 16×16×16 k-mesh): 18 s on 16 vCPUs (AMD EPYC).", "Our DFT code, r²SCAN single point with electric field gradients (6 atoms, 1,536 k-points): 46 s on 4 vCPUs (Intel Xeon).", "Our DFT code, r²SCAN single point (6 atoms, 720 k-points): 44 s on 4 vCPUs (Intel Xeon).", "Together these used 11 vCPU-minutes."]}}